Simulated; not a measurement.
{"formula": "MgIrBr6", "space_group": "C2/m", "property": "band gap", "method": {"name": "HSE06, without phonons or spin–orbit coupling", "program": "The DFT code (and the DFT code for the ground state's spin–orbit coupling)", "known_error": "In our one test on a magnet of a 4d or 5d metal HSE06's gap was about 2 eV wider than the measured one, and in 44 magnetic insulators of 3d metals it missed by 0.7 eV on average."}, "notes": ["Whether the gap is direct is judged in the zone of the magnetic cell, which is twice as large as the crystal's primitive cell and folds its bands.", "HSE06 with spin–orbit coupling isn't set up here for magnets.", "Spin–orbit coupling, which is left out, may change this gap.", "An atomic sphere holds only a third to three quarters of a 4d or 5d ion's spin.", "The remaining notes are on the crystal's structure and ground state.", "The ground state's two gaps alone don't show whether spin–orbit coupling has inverted the bands.", "The magnetic orders were compared without spin–orbit coupling, which is strong on Ir, and can change which is lowest.", "r²SCAN+rVV10 can choose the wrong magnetic order, or give one to a crystal that really has none."], "caution": "The crystal's structure or ground state is in some doubt; see the notes after the results.", "structure": {"cell": {"a": 6.459, "b": 11.008, "c": 6.378, "beta": 90.02}, "sites": [["Mg", "2a", 0, 0, 0], ["Ir", "2c", 0, 0, 0.5], ["Br", "4i", 0.3107, 0, 0.2756], ["Br", "8j", 0.1565, 0.1575, 0.7331]], "relaxed_in": "r²SCAN+rVV10", "starting_structure": "a calculated one from the Alexandria database"}, "values": {"band_gap_eV": 0.93, "gap_type": "indirect", "least_direct_gap_eV": 1.05, "band_gap_with_spin_orbit_eV": null, "sizes_of_the_largest_moments_within_atomic_spheres_μB": {"Ir": 0.59}}, "ground_state": {"method": "r²SCAN+rVV10", "program": "The DFT code, and the DFT code for spin–orbit coupling, in r²SCAN's locally collinear form", "energy_above_hull_meV_per_atom": 70, "band_gap_eV": 0.09, "band_gap_with_spin_orbit_eV": 0.37, "magnetic_order": "antiferromagnetic", "kind_of_order_is_decided_in_this_method": false}, "notes_on_the_results": {"notes": ["The remaining notes are on the crystal's structure and ground state.", "The crystal's relaxation moved far from the starting structure.", "The magnetic order is undecided, since the lowest states are too close to rank with confidence.", "Spin–orbit coupling takes the ground state's largest spin moment from 0.49 to 0.11 μB.", "The two runs' gaps are 0.37 eV with the coupling and 0.11 eV without it. The gap with the coupling is given as it stands, so its difference from the ground state's own gap includes the change of PAW data. With the coupling, single spins ended up to 84° from their starting order and axis, so its changes include that.", "With spin–orbit coupling, Ir's spin density can point many ways within each atom, and r²SCAN has no unique form for that. The run with it takes the locally collinear form, which follows the spin's direction at each point. The gap and Ir's spin can depend strongly on that choice, and on the code. The projected form, which is the DFT code's default and takes only the spin along one axis, tends to give narrower gaps, and the multicollinear form wider ones. None is known to be the most accurate."]}, "run_times": {"this_property": ["HSE06 single point with band energies, 2 runs (16 atoms, 24 k-points, spin-polarised): 55 s (bands at 4 k-points) and 86 s (bands at 8 k-points) on 16 vCPUs (Intel Xeon).", "HSE06 single point with band energies (16 atoms, 24 k-points, bands at 4 k-points, spin-polarised): 44 s on 32 vCPUs (Intel Xeon).", "PBEsol+U single point, 4 runs (16 atoms, 9 k-points, spin-polarised): 10 to 15 s each on 4 vCPUs (Intel Xeon), summing to 47 s.", "PBEsol+U search for the lowest filling of the orbitals (16 atoms, 9 k-points, spin-polarised, light settings): 2.2 min on 4 vCPUs (Intel Xeon).", "Together these used 73 vCPU-minutes."]}}